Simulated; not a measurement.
{"formula": "SrCaAg2I6", "space_group": "R-3", "property": "electric field gradients and quadrupole couplings", "method": {"name": "r²SCAN+rVV10", "program": "dft", "known_error": "In our tests on 74 crystals, 83 quadrupole couplings of various elements lay typically 10% from the measured ones, and within 25% four times in five, though small ones can be far off."}, "notes": ["The gradients are for atoms at rest. Vzz is the tensor's principal value of largest size. A coupling is the size of eQVzz/h, for the isotope's tabulated quadrupole moment Q (Stone, IAEA, INDC(NDS)-0833, 2021).", "Spin–orbit coupling is left out, which can move the gradients at and beside I. In our tests it moved some heavy elements' by next to nothing, and Bi's in Bi₂Se₃ by over half.", "The remaining notes are on the crystal's structure and ground state.", "r²SCAN+rVV10 puts Cu's and Ag's filled d levels too high, so such a compound's gap is typically 1 to 2 eV too narrow, and can close.", "With spin–orbit coupling a gap in r²SCAN+rVV10 is usually too narrow, so it needn't be nearer the real one than the gap without."], "values": {"sites": {"Ag": {"Vzz_1e21_V_per_m2": 13.4, "asymmetry": 0.0}, "Sr": {"Vzz_1e21_V_per_m2": 0.3, "asymmetry": 0.0, "isotope": "87Sr", "quadrupole_coupling_size_MHz": 2.21, "highest_NQR_line_MHz": 0.368}, "Ca": {"Vzz_1e21_V_per_m2": 0.107, "asymmetry": 0.0, "isotope": "43Ca", "quadrupole_coupling_size_MHz": 0.106, "highest_NQR_line_MHz": 0.023}, "I": {"Vzz_1e21_V_per_m2": -21.6, "asymmetry": 0.78, "Vzz_axis": "at 90° to its shortest bond (to Ag)", "isotope": "127I", "quadrupole_coupling_size_MHz": 360, "highest_NQR_line_MHz": 98.8}}}, "structure": {"cell": {"a": 7.997, "c": 21.439}, "sites": [["Ag", "6c", 0, 0, 0.2459], ["Sr", "3a", 0, 0, 0], ["Ca", "3b", 0, 0, 0.5], ["I", "18f", 0.0057, 0.3227, 0.5819]], "relaxed_in": "r²SCAN+rVV10", "starting_structure": "a calculated one from the Alexandria database"}, "ground_state": {"method": "r²SCAN+rVV10", "program": "dft", "energy_above_hull_meV_per_atom": 61, "magnetic_order": "none"}, "notes_on_the_results": {"notes": ["By Löwdin's projections, I's p orbital along the axis of Vzz holds 1.90 electrons, and the two across it 1.77 each on average. These counts move charge from anions to cations, so they compare only between sites with like neighbours, and to about 0.03 electron. In our tests an imbalance of under 0.2 electron followed the gradient poorly."]}, "run_times": {"this_property": ["r²SCAN+rVV10 single point with electric field gradients (10 atoms, 100 k-points): 22 s on 4 vCPUs (Intel Xeon).", "r²SCAN+rVV10 single point (10 atoms, 100 k-points): 32 s on 4 vCPUs (Intel Xeon).", "Together these used 3.6 vCPU-minutes."]}}